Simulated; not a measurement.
{"formula": "ZnInAl", "space_group": "Pm", "property": "orbital make-up of the electronic states", "method": {"name": "r²SCAN, with Löwdin's projections of the states", "program": "our DFT code", "known_error": "In our tests on 61 crystals, our DFT code and VASP agreed within 0.05 eV on a centre and 1 point on a share nine times in ten, but another choice of orbitals often changes a share by 10 to 60% of itself, and typically moves a centre by 0.1 eV, or by 0.3 for an early metal's d and 0.7 for a metal's p."}, "notes": ["Our DFT code projects the states on free atoms' orbitals, made orthogonal by Löwdin's method, and our own script averages over energy, so counts and shares are approximate.", "A shell's centre is the mean energy of the middle 80% of its filled states, over all its element's atoms, and its marks are the means around their 10% and 90% points. Its count includes its share of the bonds, so a formally empty shell has one too.", "In our tests against measurement (in arXiv:1505.05245 and arXiv:2007.11150), r²SCAN put the d states of Zn and Cd 1.6 to 3.2 eV too high.", "Energies are from the Fermi level, and states are counted down to −17 eV. A shell may have gaps between its marks, so its centre is a mean and needn't be a level. Weight in a distant band can pull a mark far out, and the centre too.", "Densities of states are of both spins, and are converged to about 5%, except beside narrow peaks and in dips. Those at the Fermi level are averaged over about 0.1 eV, so beside a steep edge they take in its tail.", "The rest of the states lies in shells that aren't named, such as most elements' outer s, or in no orbital, as between the atoms. Most metals' empty p shells aren't projected on, so their neighbours' counts and shares take in part of that weight.", "These states are calculated without spin–orbit coupling, which would split In 5p."], "structure": {"cell": {"a": 5.052, "b": 4.02, "c": 6.041, "beta": 99.29}, "sites": [["Zn", "1a", 0, 0, 0], ["Zn", "1b", 0.2883, 0.5, 0.1844], ["In", "1a", 0.11, 0, 0.5226], ["In", "1b", 0.6368, 0.5, 0.6248], ["Al", "1a", 0.4854, 0, 0.9401], ["Al", "1b", 0.7848, 0.5, 0.1847]], "relaxed_in": "r²SCAN", "starting_structure": "a calculated one from the Alexandria database"}, "values": {"filled_shells": {"Zn 3d": {"electrons_per_atom": 9.9, "centre_eV": -7.98, "lower_mark_eV": -8.3, "upper_mark_eV": -7.5}, "In 5s": {"electrons_per_atom": 1.3, "centre_eV": -4.94, "lower_mark_eV": -8.7, "upper_mark_eV": -1.1}, "In 5p": {"electrons_per_atom": 2.0, "centre_eV": -3.44, "lower_mark_eV": -8.1, "upper_mark_eV": -0.6}, "Al 3p": {"electrons_per_atom": 2.6, "centre_eV": -3.9, "lower_mark_eV": -8.1, "upper_mark_eV": -0.9}}, "states_at_the_fermi_level_per_eV_per_atom": 0.3, "mean_states_per_eV_per_atom_in_ranges_from_the_fermi_level": {"−1.5 to 0 eV": 0.34, "−0.3 to 0 eV": 0.32, "0 to 0.3 eV": 0.29, "0 to 1.5 eV": 0.35}, "shares_at_the_fermi_level_percent": {"In 5p": 35, "Al 3p": 24, "In 5s": 13, "Zn 3d": 1, "the rest": 27}, "states_at_the_fermi_level_per_eV_per_atom_of_its_element": {"Zn 3d": 0.01, "In 5s": 0.12, "In 5p": 0.31, "Al 3p": 0.22}}, "ground_state": {"method": "r²SCAN", "program": "our DFT code", "energy_above_hull_meV_per_atom": 74, "magnetic_order": "none"}, "notes_on_the_results": {"notes": ["Within 1.5 eV of the Fermi level the density of states, per eV and atom and averaged over about 0.1 eV, is highest (0.46) at the upper end of that range. Within 1.5 eV of the Fermi level it is lowest (0.28) at +0.20 eV."]}, "run_times": {"this_property": ["Our DFT code, r²SCAN single point with density of states (6 atoms, 378 k-points, 2,288-point k-mesh for the density of states): 55 s on 16 vCPUs (Intel Xeon)."]}}